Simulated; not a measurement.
{"formula": "RbTlCl3", "space_group": "R-3", "property": "spin–orbit splittings at the band edges", "method": {"name": "r²SCAN with spin–orbit coupling", "program": "dft", "known_error": "In our tests on 11 semiconductors with no atom heavier than tellurium, r²SCAN's split-off energies were typically 5% under the measured ones (in Carrier and Wei, arXiv:cond-mat/0403409), while its gaps are usually too narrow, and its spin splittings have had only one test against measurement (Sakano et al., arXiv:1205.3005)."}, "notes": ["The bands, and so the gap, were made self-consistent with spin–orbit coupling, with no atom moved.", "The crystal has an inversion, which with time reversal keeps every level twofold, so no band's spins are split.", "Coordinates of k are in the reciprocal axes of the conventional cell.", "The remaining notes are on the crystal's structure and ground state.", "The gap of a halide in r²SCAN+rVV10 is typically 25 to 35% too narrow, by our tests."], "structure": {"cell": {"a": 7.963, "c": 17.552}, "sites": [["Rb", "6c", 0, 0, 0.2425], ["Tl", "3a", 0, 0, 0], ["Tl", "3b", 0, 0, 0.5], ["Cl", "18f", 0.0409, 0.4313, 0.7512]], "relaxed_in": "r²SCAN+rVV10", "starting_structure": "a calculated one from the Alexandria database"}, "values": {"r²SCAN_gap_without_the_coupling_eV": 1.73, "r²SCAN_gap_with_the_coupling_eV": 1.7, "valence_top_at": "zone-boundary point k = (0, 0.5, 1)", "conduction_bottom_at": "zone-boundary point k = (0.5, 0, 0.5)", "valence_spin_splitting_meV": 0, "valence_spin_splitting_coefficient_α_eV_Å": 0, "conduction_spin_splitting_meV": 0, "conduction_spin_splitting_coefficient_α_eV_Å": 0}, "ground_state": {"method": "r²SCAN+rVV10", "program": "dft", "energy_above_hull_meV_per_atom": 29, "magnetic_order": "none"}, "notes_on_the_results": {"notes": ["Without the coupling, neither edge is a threefold level that lies clear of the other bands, so no split-off energy is given."]}, "run_times": {"this_property": ["r²SCAN single point, 2 runs (10 atoms): 9 s (3×3×3 k-mesh) and 16 s (5×5×5 k-mesh) on 4 vCPUs (Intel Xeon).", "r²SCAN single point with band energies, 2 runs (10 atoms, 3×3×3 k-mesh): 17 s (bands at 48 k-points) and 19 s (bands at 59 k-points) on 4 vCPUs (Intel Xeon).", "r²SCAN+SOC single point with band energies (10 atoms, 3×3×3 k-mesh, with a search for the band edges over many further k-points): 10 s on 16 vCPUs (Intel Xeon).", "Together these used 6.7 vCPU-minutes."]}}